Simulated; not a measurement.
{"step": "Ti(N(CH3)2)2* → Ti(N(CH3)2)* + N(CH3)2*", "face": "TiSi(210)", "about": "Part of a network of reactions for the thermal atomic layer deposition of TiSi on itself. The slab was cut from the crystal at rev-vdW-DF2's lattice (a = 6.520, b = 3.632, c = 4.994 Å), and is 8.2 Å thick, with its lowest 56% of atoms held and Si outermost. In rev-vdW-DF2 it had the lowest surface energy of 38 endings of 9 low-index faces that aren't polar, each in its smallest cell, at chemical potentials midway between those of the film's equilibria with its two neighbouring solids. In rev-vdW-DF2's tests of this slab with Cl, CO and an adatom, a finer k-mesh than the energies' moved an energy of adsorption by up to 0.005 eV (0.3%), a wider cell (where the site was the same) by 0.006 eV (0.4%), and more held layers by 0.03 eV (1.6%), where the percentages are of those energies' mean size.", "method": "Plane-wave PAW DFT in our DFT code. rev-vdW-DF2 made the structures and vibrations, from starts that learned potentials proposed, and r²SCAN+rVV10, optB88-vdW and RPBE are single points on those structures. optB88-vdW is close kin to rev-vdW-DF2, so their agreement shows little, and RPBE has no dispersion, so it binds large fragments too weakly. A star marks what is adsorbed. Each fragment is alone in its cell on a clean face, where a film that grows is crowded and rough. Energies are electronic, with no zero-point energy unless they say so. The slab is Ti32Si32, with its lowest 36 atoms held, in a cell of 0.97 nm² by 25 Å, with a dipole correction. Its k-mesh is 2×2 shifted for structures and 3×3 shifted for energies, which are extrapolated from a Gaussian smearing of 0.2 eV. Each energy had a search for lower electronic states. rev-vdW-DF2's also tested for a magnet, and the other methods have spin only where it found one. Wavenumbers are with the slab held still, so by the reduced mass the stretch of a bond to one of its atoms is too low, by up to about half where that atom is much the lighter. Reactants and products are each at their lowest found, and apart, from runs that aren't among those timed here. Atoms count as bonded within 1.22 times the sum of their covalent radii plus 0.1 Å, and hollows of different stacking aren't told apart.", "search": "The learned potential PET-MAD began 18 scans and 40 guesses with the bonds half made, and refined the lowest, which it also tried at 24 other places. Another learned potential climbed from 32 copies of the lowest tops. DFT tried 3 of the lowest paths, and a lower one may exist. Moves between sites and conformers are taken to be faster than the step. One calculator jumped between all these structures, which is the likely cause of any warning on its trajectory's energy.", "known_errors": ["Against 15 barriers of small molecules on Ru, Rh, Ir and NiAl, derived from measurements (three are those of functionals that match molecular beams, one of them RPBE), the mean absolute error was 0.41 eV (46% of the mean size) in rev-vdW-DF2, 0.50 (55%) in r²SCAN+rVV10, 0.35 (39%) in optB88-vdW and 0.16 (18%) in RPBE. On average rev-vdW-DF2 put the 7 from the gas 0.56 eV (77%) too low, the 5 splittings on the surface 0.29 eV (31%) too low and the 3 recombinations 0.28 eV (22%) too high. In rev-vdW-DF2, 29 differences between them of over 0.2 eV (0.87 on average) were 58% off, and 86% had the right sign. So rev-vdW-DF2 missed our pass mark (0.2 eV and 25%, with differences under 50% off and 85% right in sign). RPBE met it. Trends between faces are barely tested. No measured case had a halogen, a precursor or a large ligand, or was on Mo or a silicide.", "In all 26 whole reactions that were checked against tabulated enthalpies (of metal halides, carbonyls and RuO₄), all four methods put the way from the gaseous precursor to the film too far uphill, by a mean 1.6 to 1.9 eV a molecule (47% to 57% of the mean size). Their spread doesn't show this error, and how it's shared among the steps is unknown.", "A random 162 steps were searched again on PET-MAD alone, about three times as hard and from another seed. In rev-vdW-DF2 its top was over 0.1 eV lower (about 14% of a typical barrier) in 24, and that much higher in 11. Only 10 of the lower ones were converged saddles that lead to the products, and those were at most 0.5 eV lower.", "As a test of the program alone, VASP made r²SCAN+rVV10 single points on the same structures for 1099 steps of smaller fragments without spin. Its barriers differed from our DFT code's by a mean 0.004 eV (0.6% of their mean size), and by at most 0.03."], "outcome": "The top is a saddle that was converged on DFT's forces, with a negative curvature along its mode. DFT relaxations from its two sides gave the structures before and after it. Those could stop at 0.05 eV/Å, so either may be a shelf and no true minimum.", "top_above_the_reactants_eV": {"rev-vdW-DF2": 1.1, "r²SCAN+rVV10": 1.1, "optB88-vdW": 1.01, "RPBE": 0.91, "range": "0.19 eV, 18% of their mean size (0.09 eV without RPBE)"}, "reaction_energy_eV": {"rev-vdW-DF2": 1.02, "r²SCAN+rVV10": 0.99, "optB88-vdW": 1.01, "RPBE": 0.95, "range": "0.07 eV, 7% of their mean size (0.03 eV without RPBE)", "signs": "agree"}, "rates": {"about": "By transition-state theory, at kT/h over the highest in free energy of the top and the two sides, with no tunnelling, diffusion or count of equivalent paths. Where two fragments meet, a constant is per site, and is to be multiplied by both coverages. The adsorbate's atoms vibrate harmonically on a rigid slab, with imaginary modes and those under 50 cm⁻¹ raised to that, which understates the entropy of what is loosely bound.", "°C": [200, 300, 400], "forward": {"rev-vdW-DF2_zero_point_change_to_the_top_eV": -0.02, "rev-vdW-DF2_prefactor_over_the_top_at_300_°C_per_s": "3.9e+13", "log10_rate_constant_per_s": {"rev-vdW-DF2": [2.0, 4.1, 5.5], "r²SCAN+rVV10": [1.9, 4.0, 5.5], "optB88-vdW": [2.5, 4.5, 5.9], "RPBE": [3.1, 5.0, 6.4], "range": [1.2, 1.0, 0.9], "range_without_RPBE": [0.6, 0.5, 0.4]}}, "backward": {"rev-vdW-DF2_zero_point_change_to_the_top_eV": -0.04, "rev-vdW-DF2_prefactor_over_the_top_at_300_°C_per_s": "1.2e+13", "log10_rate_constant_per_s": {"rev-vdW-DF2": [12.6, 12.7, 12.8], "r²SCAN+rVV10": [12.3, 12.4, 12.6], "optB88-vdW": [13.0, 13.1, 13.1], "RPBE": [13.0, 13.1, 13.1], "range": [0.7, 0.7, 0.5], "range_without_RPBE": [0.7, 0.7, 0.5]}}}, "in_rev-vdW-DF2": {"apart": {"Ti(N(CH3)2)2*": "Ti to 2 Si and 3 Ti; N to 1 Ti (×2)", "Ti(N(CH3)2)*": "Ti to 3 Si and 2 Ti; N to 1 Ti", "N(CH3)2*": "N to 1 Si and 1 Ti"}, "along_the_path": {"before": {"eV_against_the_top_on_the_structures_mesh": -0.48, "parting_Ti1–N6_Å": 2.14, "bonded": "Ti to 3 Si and 3 Ti; N to 1 Ti (×2)"}, "top": {"eV_against_the_top_on_the_structures_mesh": 0.0, "parting_Ti1–N6_Å": 3.36, "bonded": "Ti to 3 Si and 2 Ti; N to 1 Ti (×2)"}, "after": {"eV_against_the_top_on_the_structures_mesh": -0.01, "parting_Ti1–N6_Å": 3.77, "bonded": "Ti to 3 Si and 2 Ti; N to 1 Ti (×2)"}}, "at_the_top": {"bonds_to_the_slab_Å": {"Ti1–Ti(s)": [2.4, 2.96], "Ti1–Si(s)": [2.79, 2.81, 2.88], "N6–Ti(s)": [1.98], "N15–Ti(s)": [2.17]}, "own_bonds_Å": {"C2–N6": 1.45, "N6–C7": 1.46, "Ti1–N15": 2.09, "C11–N15": 1.48, "N15–C16": 1.48}, "bader_charge_e": -0.08, "bader_charges_e": {"Ti1": 1.08, "C2": 0.33, "N6": -1.12, "C7": 0.32, "C11": 0.28, "N15": -1.17, "C16": 0.29}, "work_function_eV": {"clean": 4.59, "with_it": 3.5}, "d_band_centre_of_the_bonded_atoms_when_clean_eV": 1.03, "moment_of_the_cell_μB": 0.91, "largest_move_of_a_slab_atom_Å": 0.42, "wavenumbers_cm-1": "26 64 75 81 87 95 113 145 158 174 201 209 219 222 249 262 276 305 395 487 488 885 916 1009 1028 1051 1055 1084 1094 1106 1121 1189 1208 1374 1377 1397 1400 1409 1415 1421 1424 1426 1433 1439 1442 2829 2841 2851 2858 2859 2881 2899 2906 2979 2983 3004 3006", "structure_Å": "Ti1 0.00 0.00 1.35; C2 -2.62 -2.40 2.73; H3 -3.29 -3.21 3.07; H4 -3.22 -1.70 2.13; H5 -2.25 -1.88 3.64; N6 -1.52 -2.94 1.95; C7 -0.67 -3.78 2.78; H8 0.16 -4.22 2.20; H9 -0.22 -3.20 3.62; H10 -1.25 -4.61 3.23; C11 2.49 0.97 2.56; H12 3.28 1.74 2.66; H13 2.26 0.58 3.57; H14 2.91 0.15 1.95; N15 1.29 1.54 1.92; C16 0.76 2.57 2.84; H17 1.51 3.37 3.00; H18 0.52 2.14 3.83; H19 -0.15 3.03 2.43; Si(s) 1.93 -0.21 -0.77; Ti(s) -0.68 -0.22 -0.94; Ti(s) 1.33 2.17 -0.16; Si(s) 1.05 -2.23 0.06; Si(s) -1.33 2.11 0.05; Ti(s) -1.34 -3.24 0.00"}}, "notes": ["In RPBE the top lies below the reactants or the products, so the barrier is only the rise to the higher of those."], "doubts": ["Some of these results are doubtful; see the notes after them."], "notes_on_the_results": {"doubts": ["On a rigid slab the saddle has no imaginary mode, so its lowest one is left out of the rates."]}, "run_times": ["a search for a fragment's poses with the learned potential PET-MAD (83 atoms): 921 s on 16 vCPUs (Intel Xeon).", "a search for a step's saddles with the learned potential PET-MAD (83 atoms): 931 s on 16 vCPUs (AMD EPYC).", "rev-vdW-DF2 search for a saddle and its ends in our DFT code, with the learned potential PET-MAD choosing the steps, 2 runs (83 atoms): 586 to 2,037 s each on 16 vCPUs (Intel Xeon).", "rev-vdW-DF2 relaxation of a slab in our DFT code (64 atoms): 52 s on 16 vCPUs (Intel Xeon).", "rev-vdW-DF2 single point on a slab in our DFT code, with a search for lower electronic states, 3 runs (64 to 83 atoms): 60 to 283 s each on 16 vCPUs (AMD EPYC, Intel Xeon).", "r²SCAN+rVV10 single point on a slab in our DFT code, with a search for lower electronic states, 2 runs (64 to 83 atoms): 336 to 346 s each on 16 vCPUs (AMD EPYC, Intel Xeon).", "optB88-vdW single point on a slab in our DFT code, with a search for lower electronic states, 2 runs (64 to 83 atoms): 72 to 283 s each on 16 vCPUs (AMD EPYC, Intel Xeon).", "RPBE single point on a slab in our DFT code, with a search for lower electronic states, 2 runs (64 to 83 atoms): 32 to 206 s each on 16 vCPUs (Intel Xeon).", "searches for saddles and their ends with a learned potential, and not DFT (83 atoms): 40 s on one shared H100.", "rev-vdW-DF2 force constants of an adsorbate by finite differences in our DFT code, 4 runs (83 atoms): 378 to 956 s each on 16 vCPUs (AMD EPYC, Intel Xeon)."]}